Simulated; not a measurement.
{"material": "amorphous Zr₆₂Si₂₆Ti₁₂", "nominal_atomic_percent": {"Si": 26.0, "Ti": 12.0, "Zr": 62.0}, "how_its_cells_were_made": "The learned potential PET-MAD-S 1.6 cooled 6 melts of about 100 atoms (starting temperature 2400 to 2600 K) at 26 to 29 K/ps, with its pressure corrected to DFT's, to 45% of their starting temperature, and then to 300 K in a few ps. VASP, in r²SCAN at one k-point, without spin, then relaxed each glass's atoms and volume at 0 K. So fast a quench leaves more disorder than a real glass has, and the composition may really crystallise or unmix.", "cells": 6, "density": {"method": "The volume that VASP's r²SCAN gave after the learned potential's quench.", "known_error": "Against 31 measured amorphous metals it was 3% high on average, and its root-mean-square error in a change was 9%.", "g_per_cm3": 5.78}, "resistivity": {"method": "Calculated by the Kubo–Greenwood formula, in r²SCAN without spin, by our plane-wave PAW DFT code, at 500 eV on a shifted 3×3×3 mesh. The formula's delta function is broadened to a half-width of 0.1 eV at 1/e of its height. The cells' conductivities are averaged over the axes and then over the cells. The structure is VASP's relaxed one, with no thermal motion, so the temperature enters only by the Fermi function. Spin–orbit coupling, localisation beyond the cell, and a real sample's impurities, voids and surfaces are left out.", "known_error": "It narrowly missed our bar on 93 measured amorphous metals with under 40% of Mn, Fe and Co. It was about 10% low on average, and the root-mean-square error of the logarithm was 26% (32% among films), against 53% for one constant. By a split made afterwards, the 71 that are based on transition metals give 21% against 28%, with 83% of clearly different pairs in the right order, where our bar is 85%. All ten that measure over 300 µΩ cm came out at 0.4 to 0.7 of that. Only one of the 93 held nitrogen, and none was a boride or phosphide of an early transition metal.", "numerical_tests": "In tests on other cells, a 4×4×4 mesh moved seven resistivities by −2 to +7%. In PBEsol, 200 atoms moved three glasses' by about 1%, and raised a better conductor's by 19%. Our own sum on VASP's matrix elements agreed within 3% in three cells, in r²SCAN and PBEsol.", "cautions": ["Some of these results are doubtful; see the notes after them."], "at_300_k_microohm_cm": 189.0, "its_standard_error_over_the_cells": 2.0, "by_cell_microohm_cm": {"1": 186.0, "2": 184.0, "3": 191.0, "4": 197.0, "5": 188.0, "6": 190.0}, "at_other_broadenings_microohm_cm": {"0.05 eV": 193.0, "0.2 eV": 184.0, "0.4 eV": 178.0}, "notes_on_the_results": {"cautions": ["In cells 1 and 3, the program found no broadening at which the conductivity is level at 300 K.", "Among the checked alloys that were calculated at 100 to 200 µΩ cm, one constant did as well as this method (22%), so a small difference from another such alloy may not be real."]}}, "thermal_conductivity": {"method": "The electrons' part is from the same Kubo–Greenwood sums, in r²SCAN without spin, by our plane-wave PAW DFT code. The vibrations' part is by the harmonic theory of Allen and Feldman, in r²SCAN without spin, by our plane-wave PAW DFT code. That relaxed the atoms of cells 1 and 2 again, and found the force constants by perturbation theory, at 500 eV and Γ with the levels smeared by 0.2 eV. They were interpolated to 4×4×4 wavevectors, and the theory's delta function was given a standard deviation of 0.55 meV. The structure is frozen at every temperature. Anharmonicity and the long free paths of sound waves are left out.", "known_error": "It failed our check on 17 totals from laboratories, with a root-mean-square error of the logarithm of 44%, against 42% for a guess from one resistivity for all. Without one paper's three Fe–Sn films, whose values are indirect, those are 27 and 39%. By a split made afterwards, the seven non-magnetic ones, all bulk glasses of Zr or Pd, give 9 and 15%, but are too few to judge by. The electrons' part has the resistivity's error. In five non-magnetic glasses the vibrations' part was 0.4 to 0.8 of what the measured total leaves after the Wiedemann–Franz law. Only room temperature was compared.", "cautions": ["Some of these results are doubtful; see the notes after them."], "total_at_300_k_w_per_m_k": 4.45, "electrons_part_at_300_k_w_per_m_k": 3.91, "their_lorenz_number_v2_per_k2": 2.47e-08, "vibrations_part_at_300_k_w_per_m_k": 0.53, "total_by_temperature_w_per_m_k": {"100 K": 1.72, "150 K": 2.42, "200 K": 3.1, "250 K": 3.78, "300 K": 4.45, "400 K": 5.78, "500 K": 7.12, "600 K": 8.47}, "notes_on_the_results": {"cautions": ["In cell 1, some interpolated modes away from Γ are imaginary, and are left out."]}}, "thermopower": {"method": "The same Kubo–Greenwood sums, in r²SCAN without spin, by our plane-wave PAW DFT code.", "known_error": "It isn't converged in the mesh or the broadening, and halving or doubling that flipped its sign in about a third of 270 alloys. In three papers' nine glasses, eight of them based on Ca or Ga, its sign was right, and its root-mean-square error was 4 µV/K, against 6 for guessing zero. It didn't follow their changes with composition.", "at_300_k_microvolt_per_k": 0.8, "its_standard_error_over_the_cells": 0.7, "at_other_broadenings_microvolt_per_k": {"0.05 eV": -0.5, "0.2 eV": 0.7}}, "density_of_states": {"method": "Our sums over the same levels, in r²SCAN without spin, by our plane-wave PAW DFT code, each broadened by exp(−x²/s²) with s = 0.15 eV, and counting both spins.", "known_error": "It wasn't checked against measurements. A measured Sommerfeld coefficient is larger than the bare one, by the electrons' coupling to vibrations and spins.", "at_the_fermi_level_per_ev_and_atom": 0.87, "bare_sommerfeld_coefficient_mj_per_k2_and_mole_of_atoms": 2.0, "by_depth_below_the_fermi_level_per_ev_and_atom": {"0.5 eV": 1.05, "1 eV": 1.09, "1.5 eV": 0.94, "2 eV": 0.75, "2.5 eV": 0.72, "3 eV": 0.59, "3.5 eV": 0.49, "4 eV": 0.47, "4.5 eV": 0.36, "5 eV": 0.02, "5.5 eV": 0.0, "6 eV": 0.0, "6.5 eV": 0.0, "7 eV": 0.05, "7.5 eV": 0.12, "8 eV": 0.44}}, "thermodynamics": {"method": "Our harmonic sums over the modes of cells 1 and 2, in r²SCAN without spin, by our plane-wave PAW DFT code, at constant volume and with no part for electrons or spins.", "known_error": "They weren't checked against measurements. They leave out anharmonicity, expansion, the glass transition and the configurational entropy.", "heat_capacity_j_per_g_k": {"100 K": 0.211, "150 K": 0.272, "200 K": 0.303, "250 K": 0.321, "300 K": 0.331, "400 K": 0.342, "500 K": 0.348, "600 K": 0.351}, "vibrational_entropy_at_300_k_j_per_k_and_mole_of_atoms": 32.1, "zero_point_energy_mev_per_atom": 34.4}, "run_times": ["r²SCAN ground state and Kubo–Greenwood sums in our DFT code, 6 runs (100 atoms): 226 to 279 s each on 16 vCPUs (AMD EPYC).", "r²SCAN relaxation, perturbation theory and Allen–Feldman sums in our DFT code, 2 runs (100 atoms): 2,543 to 2,591 s each on 16 vCPUs (AMD EPYC)."]}